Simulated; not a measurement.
{"formula": "BaMg2P2", "space_group": "P-3m1", "property": "doping limits", "method": {"name": "r²SCAN+rVV10 supercells of the charged native defects, at one k-point, corrected for their size, and set against HSE06's band edges", "program": "VASP 6.6.1, with our DFT code for the band edges and the permittivity, and pydefect 0.10.1 for the correction", "known_error": "Where two crystals' limits differed by 0.75 eV or more, the one with the lower value had reached the higher measured carrier density in 26 of 26 p-type pairs, mostly against three oxides, and 36 of 47 n-type ones, and in wide gaps the limits can be too hopeful by 0.7 eV or more."}, "notes": ["The limits are from vacancies of Ba, Mg and P; interstitial Ba, Mg and P; the antisites P on Ba, P on Mg, Ba on P and Mg on P. Net charges are in brackets, with any spin. With its electrons paired, each is taken at its usual charges, or, if it has none, at growing charges of both signs, up to one that is too great for it, and beyond 4 only as far as its ions' full charges lead. Unpaired electrons are tried where one of those states has a level for them. A listed state needn't be the defect's stable one anywhere in the gap, and at a high charge may include carriers that the host traps beside it. The supercell has 50 atoms, and its images lie 10.7 Å apart. There, at one mean-value k-point, away from Γ, VASP relaxed 91 defect structures with PBEsol, and then, with r²SCAN+rVV10, each defect's best at each charge that it held. A relaxation stops, often at its first step in the second functional, once it is predicted to gain under 4 meV more in the first or 8 meV in the second, and that gain is counted. One that runs out of steps may have up to 50 meV left. The size correction (after Kumagai and Oba) uses a static permittivity of 13.3 to 15.6 by axis.", "A limit is the Fermi level at which the first of these native defects costs nothing, and says nothing of whether a dopant dissolves or is shallow.", "The remaining notes are on the crystal's structure and ground state.", "The gap in r²SCAN+rVV10 is typically 20 to 30% too narrow, by our tests."], "structure": {"cell": {"a": 4.354, "c": 7.581}, "sites": [["Ba", "1a", 0, 0, 0], ["Mg", "2d", "1/3", "2/3", 0.3772], ["P", "2d", "1/3", "2/3", 0.7231]], "relaxed_in": "r²SCAN+rVV10", "starting_structure": "a calculated one from the Materials Project"}, "values": {"host_band_gap_eV": 1.79, "p_type_limit_above_valence_band_eV": 0.21, "n_type_limit_below_conduction_band_eV": -0.88, "growth_for_these_limits": "the best for each doping"}, "ground_state": {"method": "r²SCAN+rVV10", "program": "our DFT code", "energy_above_hull_meV_per_atom": 0, "magnetic_order": "none"}, "notes_on_the_results": {"notes": ["Aligned by the mean electrostatic potential, HSE06's valence-band top lies 0.28 eV below r²SCAN+rVV10's, and its conduction-band bottom 0.11 eV above r²SCAN+rVV10's, whose gap is 1.40 eV with the supercell's settings. The chemical potentials are bounded by the crystal's competing phases, calculated in our DFT code with r²SCAN+rVV10 at 0 K. Any lower form of its own formula is ignored.", "p-type limit: 0.21 eV, counted from the valence-band top into the gap. With the Fermi level there, interstitial Mg (2+) costs nothing. By HSE06's edges that is too near the edge to tell whether p-type doping is hindered. This is in the growth that favours p-type doping most, with chemical potentials, counted from the elements at 0 K, of −2.35 eV for Ba, −1.31 eV for Mg and −0.35 eV for P, in equilibrium with solid BaP₂ from the Materials Project and solid BaP₃ from the Materials Project.", "In that growth, with the Fermi level at the valence-band top, the formation energies, in the order in which the donors would pin it, are −0.42 eV for interstitial Mg (2+), −0.07 eV for P on Mg (3+), 0.60 eV for interstitial P (3+), 0.53 eV for P on Mg (2+, spin 1/2), 1.28 eV for the P vacancy (3+), 1.85 eV for Mg on P (4+, spin 1/2), 2.36 eV for Mg on P (5+), 1.10 eV for interstitial P (2+, spin 1/2), 3.02 eV for Ba on P (5+), 1.90 eV for Mg on P (3+), 1.95 eV for P on Ba (3+), 1.30 eV for the P vacancy (2+, spin 1/2), 2.80 eV for Ba on P (4+, spin 1/2), 1.74 eV for P on Ba (2+, spin 1/2), 2.19 eV for interstitial Ba (2+), 1.15 eV for P on Mg (+), 3.69 eV for Ba on P (3+, spin 1), 1.57 eV for interstitial P (+), 1.85 eV for P on Ba (+), 1.92 eV for the P vacancy (+), 4.12 eV for Mg on P (2+, spin 1/2), 6.39 eV for Ba on P (2+, spin 1/2), 5.03 eV for Mg on P (+, spin 1) and 7.54 eV for Ba on P (+, spin 1). Where a defect costs more at a greater charge, by these energies it never takes that charge with the Fermi level in the gap. For a lower form of Ba on P (+, spin 1) and a lower form of Ba on P (3+, spin 1) there is only a rough estimate from PBEsol, by which each would pin the Fermi level later. Interstitial Mg (2+) has 6 Mg at 2.87 Å, 6 P at 2.89 Å and 2 Ba at 3.83 Å.", "n-type limit: −0.88 eV, counted from the conduction-band bottom into the gap, and so inside the band. Only with the Fermi level there would the Mg vacancy (2−) cost nothing. This is in the growth that favours n-type doping most, with chemical potentials, counted from the elements at 0 K, of −0.66 eV for Ba, 0.00 eV for Mg and −2.50 eV for P, in equilibrium with elemental Mg and solid Ba₂Mg₁₇ from the Materials Project.", "In that growth, with the Fermi level at the conduction-band bottom, the formation energies, in the order in which the acceptors would pin it, are 1.75 eV for the Mg vacancy (2−), 2.21 eV for the Ba vacancy (2−), 4.24 eV for Mg on P (3−), 3.28 eV for Mg on P (2−, spin 1/2), 5.06 eV for interstitial P (3−), 5.70 eV for P on Ba (3−), 4.90 eV for interstitial P (2−, spin 1/2), 7.36 eV for Ba on P (3−), 5.78 eV for P on Ba (2−, spin 1/2), 2.90 eV for Mg on P (−, spin 1), 3.13 eV for the Mg vacancy (−, spin 1/2), 3.78 eV for the Ba vacancy (−, spin 1/2), 4.14 eV for interstitial P (−), 5.83 eV for P on Ba (−) and 6.16 eV for Ba on P (−). Where a defect costs more at a greater charge, by these energies it never takes that charge with the Fermi level in the gap. Around the Mg vacancy (2−), its 4 nearest P (at first 2.63 Å away) move about 0.2 Å outwards, and its 3 nearest Mg (at first 3.13 Å away) move about 0.25 Å inwards.", "The P vacancy (3−), the P vacancy (−), the P vacancy (2−), P on Ba (5−), P on Ba (4−) and Ba on P (2−) are left out, since each doesn't hold that charge here, and gives electrons to the conduction band or to distant atoms. Whether a defect holds a charge was tested only in PBEsol or r²SCAN, so a state that is left out might be held with the Fermi level between r²SCAN's band edge and HSE06's. The n-type limit lies beyond r²SCAN's own band edge, so such a state could pin the Fermi level sooner. A hole or an electron in a wide orbital that is made of a band's own states is taken to move with that band's edge from r²SCAN to HSE06. The formation energies above include that change, which is 0.28 eV for the Ba vacancy (−, spin 1/2), 0.28 eV for the Mg vacancy (−, spin 1/2), 0.23 eV for Ba on P (−), 0.23 eV for Ba on P (3−) and 0.23 eV for Mg on P (3−). Far inside a band, a charge state that wasn't calculated can form first. So may one that the defect doesn't hold at the band's edge. Such a limit can therefore be too hopeful, by up to about 1 eV."]}, "run_times": {"this_property": ["Our DFT code, r²SCAN single point, 2 runs (5 atoms): 5 s (81 k-points) and 7 s (375 k-points) on 4 vCPUs (AMD EPYC).", "Our DFT code, r²SCAN single point with band energies, 4 runs (5 atoms): from 4 s (81 k-points, bands at 12 k-points) to 7 s (81 k-points, bands at 68 k-points) on 4 vCPUs (AMD EPYC), summing to 23 s.", "Our DFT code, HSE06 single point (5 atoms, 144 k-points): 18 s on 16 vCPUs (AMD EPYC).", "Our DFT code, r²SCAN DFPT Γ-point phonons, permittivity and Born charges with their ground state (5 atoms, 144 k-points, further k-points of its own for the field's response): 20 s on 16 vCPUs (AMD EPYC).", "pydefect, finite-size charge corrections, 135 runs: 2 to 3 s each on 4 vCPUs, summing to 4.9 min.", "Its runs, timed or not, include those on the perfect crystal, and any on an element, but not those behind its hull of competing phases."]}}